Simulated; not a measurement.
{"formula": "CuTe2", "space_group": "Pa-3", "property": "pair of antisites", "of": {"defect": "Cu and Te on each other's sites", "charge": 0}, "method": {"name": "r²SCAN supercell, relaxed in a fixed cell", "program": "dft", "known_error": "It wasn't checked against measurement; in our tests larger cells changed it by up to 0.52 eV, and may change it by more where the two atoms aren't neighbours or leave their sites."}, "notes": ["Two nearby atoms of unlike elements, from among Cu and Te, were exchanged in a supercell of 48 atoms that repeats every 11.5 Å, and all atoms were relaxed in the fixed cell.", "The values leave out spin–orbit coupling.", "The remaining notes are on the crystal's structure and ground state.", "A real form can lie above another if it is made at high pressure or temperature. DFT can also misrank two forms, as r²SCAN puts rutile above anatase, and hcp Co above bcc."], "caution": "Some of these results are doubtful; see the notes after them.", "values": {"energy_to_exchange_two_nearby_atoms_eV": 1.28}, "structure": {"cell": {"a": 6.638}, "sites": [["Cu", "4a", 0, 0, 0], ["Te", "8c", 0.3792, 0.3792, 0.3792]], "relaxed_in": "r²SCAN", "starting_structure": "a calculated one from the Materials Project"}, "ground_state": {"method": "r²SCAN", "program": "dft", "energy_above_hull_meV_per_atom": 56, "magnetic_order": "none"}, "notes_on_the_results": {"notes": ["The pair is Cu–Te (2.76 Å), whose exchange takes 1.28 eV.", "The mean distance to the atoms that were nearest to each site goes from 2.76 to 3.04 Å with Te on Cu's site (1 Cu and 5 Te, which end at 2.63 to 3.51 Å) and from 2.77 to 2.73 Å with Cu on Te's site (2 Te and 2 Cu, which end at 2.58 to 3.06 Å). Those atoms are each site's nearest before the swap, and needn't be so afterwards. The only distance that shortens by 0.4 Å or more, to under 3.6 Å, is Cu–Te, from 3.74 to 2.64 Å. One Te atom moves by 0.9 Å.", "One Te lies 6.4 Å away, about as far as the supercell reaches, yet its bond to one Cu, which is 4.7 Å from the defect, goes from 2.76 to 2.64 Å. So the distortion may be that of the defect and its copies together, and a lone one's may differ. A learned potential (PET-OMat) gave DFT its first guess, and found no other low minimum by pushing the atoms around this pair, leaving aside any in which it goes back.", "The remaining notes are on the crystal's structure and ground state.", "Another structure of this formula, one built by analogy with a form of AuTe₂, in space group P2/c, lies 20 meV per atom below the crystal."]}, "run_times": {"this_property": ["The learned potential PET-OMat, relaxations of a supercell with an antisite pair (48 atoms, 1 defect position): 39 s on 16 vCPUs (AMD EPYC).", "r²SCAN relaxation in a fixed cell, 2 runs (48 atoms, 3×3×3 k-mesh): 3.1 min (5 steps) and 4.2 min (7 steps) on 16 vCPUs (Intel Xeon).", "r²SCAN single point, 3 runs (48 atoms): from 3.6 min (3×3×3 k-mesh, spin-polarised) to 7.5 min (5×5×5 k-mesh) on 16 vCPUs (Intel Xeon), summing to 17 min.", "r²SCAN single point, 2 runs (12 atoms): 11 s (108 k-points) and 27 s (500 k-points) on 4 vCPUs (Intel Xeon).", "Together these used 6.7 vCPU-hours.", "Its runs, timed or not, include those on the perfect crystal."]}}